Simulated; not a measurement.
{"subject": "A step of wet etching: the W–N bond of WO₂(OH)–NHWO₂OH, attacked in water by HF, with 3 further water molecules", "context": "The cluster is a free molecule that stands for one site of the oxidised surface of a nitride of W, with no lattice to hold it. A metal starts with at most four neighbours here, fewer than it has in many solids, and so may react far more easily than its film. Its levels include its uptake of water, which is taken to be fast, so they aren't like for like with a nonmetal's. It can take up only the case's own few waters, which it shares with any second metal, so it may still have too few. The etchant is met in dilute HF. Clusters and etchants are crossed systematically, so this needn't be a workable etch, and one step's rate isn't a film's etch rate.", "cluster_smiles": "[O]=[W](=[O])([OH])[NH:2][W:1](=[O])(=[O])[OH]", "etchant_smiles": "[FH:3]", "numbered_atoms": "1 is the centre, 2 leaves it, and 3 or an atom like it attacks. Protons on N, O, S and halogens are free to move, so the names are of the starting forms.", "total_charge": 0, "method": {"search": "A learned potential (OrbMol-v2), with a correction for the solvent that we fitted to DFT, searched at random for the complexes, intermediates and saddles, with protons passing directly or by way of the other molecules. It kept only paths on which the named etchant breaks the named bond, though a water may bind the centre too, and which leave the cluster's other bonds whole. So an attack by another of the molecules, on another bond or on a capping group may be faster. It also left out structures with a further bridge to a metal, which can be much lower. Most of that search ran on a quicker network that we taught to copy the potential, which then refined the lowest. A second search tried more of the waters on each metal, and other ways of sharing them and their protons, at the minima and saddles of the likelier paths, and a third did so again at those that then seemed to decide the barrier. DFT converged those that seemed clearly lower, and ωB97M-V chose among them. B3LYP-D4 binds each of a metal's ligands about 10 kJ/mol more weakly than ωB97M-V. That, and its liking for H₃O⁺, were then allowed for in choosing those forms, the paths and the side wells. All structures are closed shells, so no path by way of radicals, or of the solid's own electrons and holes, was searched.", "structures_and_vibrations": "B3LYP-D4 in PySCF, in a C-PCM continuum of water with SMD's radii (but at least 2 Å for metals), then converged the lowest candidates, followed each saddle downhill to both its ends by relaxations in short steps, and gave the vibrations, by differences of its forces. Its basis is def2-SVP on H to F, and def2-TZVP on heavier atoms without the main groups' f functions, with diffuse functions on N, chalcogens and halogens. Every structure, vibration and energy here is from DFT or beyond. ", "energies": "Final energies are single points by PySCF, in the def2-TZVPD basis with density fitting, in SMD's continuum of water at 25 °C, with SMD18's radii for Br and I and at least 2 Å for each metal. Elements past Kr have def2's scalar-relativistic core potentials, and there is no other relativity, no spin–orbit coupling and no counterpoise correction. The second continuum is C-PCM, with 1.2 times the van der Waals radii (1.32 Å for H, and at least 2.4 Å for metals) and no surface tensions. The values in a vacuum are on the same structures. There most ions with two or more negative charges don't bind their last electrons, which only the basis holds in. CCSD(T) is a composite estimate of its basis limit in a vacuum, with ωB97M-V's solvation energy added: Hartree–Fock in quadruple zeta, MP2's correlation extrapolated from triple and quadruple zeta (both by PySCF), and Psi4's DLPNO-CCSD(T) less its local MP2 in triple zeta, with its normal cut-offs, but for a tight one on pairs and looser ones on triples. The bases are jun-cc-pV(n+d)Z for H, B to F and Al to Cl, cc-pwCVnZ for the d block, and aug-cc-pwCVnZ less its highest diffuse shell for the heavier p block, with core potentials from Cu on. The d block's outer cores and the heavier p block's d shells are correlated, and other cores are frozen. On 14 small reactions of ours, the local approximation was 0.014 eV (0.6% of their mean size) from canonical CCSD(T) on average, and at most 0.04 eV (3%), and bound every complex a little too weakly.", "charges_and_bond_orders": "Charges, Wiberg's bond orders (both in intrinsic atomic orbitals) and frontier levels are ωB97M-V's in SMD. Atoms are numbered by their lines in that point's own structure, and angles are in degrees.", "free_energies": "A free energy adds to each method's energy the zero-point and thermal terms of a rigid rotor and harmonic oscillator, with Grimme's free-rotor entropy for soft modes, at 1 mol/L. Each state is the lowest arrangement that was found for it, with no symmetry number or entropy of conformers, so values are for one bond. Changes of conformer and of hydrogen bonds, the moves of protons away from an intermediate's centre or within the reactants' and products' complexes, and a metal's uptake of water are all taken to be fast.", "barriers_and_rates": "The barrier is the largest rise in free energy along the path, from the separate reactants, their complex, or any intermediate that is reached before that rise's top. B3LYP-D4, with estimated thermal terms, judges which minima off the path are so reached. But where such a minimum seemed deep enough to raise the barrier, and its way in lay within about 30 kJ/mol of that top, ωB97M-V at 25 °C settles it for all methods. Every method's barrier is along the path that is lowest by ωB97M-V, which needn't be its own lowest. Rates are Eyring's, with no tunnelling or recrossing. The continuum is that of pure water at 25 °C at every temperature, which is a rough stand-in for a hot or concentrated bath, and its own entropy is counted in the energy. Bringing molecules together costs a gas's entropy here, so a barrier from the separate reactants probably grows too fast with temperature, by roughly 15 kJ/mol in 100 K, and these rates give no reliable activation energy."}, "known_errors": "These calculations missed their check against measurements, in every method. On 31 measured rates of molecules in water, ωB97M-V's barriers are 13 kJ/mol (17%) off on average, which is over a hundredfold in rate. It orders 49 of 53 clearly different pairs of molecules' rates rightly, but its differences are about as far off as the measured ones are large. Against 19 etch rates of Si, Ge and their compounds, each taken as one site's barrier, it's 27 kJ/mol (30%) off, and orders only 16 of 21 clear pairs rightly, so it doesn't predict selectivities. Its 22 activation energies are 30 kJ/mol (51%) too low on average. No molecule tested an oxidation, fluoride's attack on Si, or any bond of Si or Ge but Si–O, and nothing tested HfO₂, ZrO₂, a low-k film or any III–V compound but AlN. For metals, ωB97M-V's barriers are 15 kJ/mol (29%) too low on average for eight exchanges on dissolved Al and Ga. Against nine etch rates of metals' oxides they are 44 (54%) too low, and order only 8 of 14 clear pairs rightly. In our own tests, three new searches in place of the one, with an earlier and less thorough way of following them up, moved 102 barriers by 4 kJ/mol (6%) on average, 13 of them by over 10, and by at most 26. Converging and vibrating the structures again in a triple-zeta basis on every atom moved 21 smaller cases' barriers by 1.2 kJ/mol (1.4%) on average, and by at most 4. The forces leave out the grid's response. Adding it, on a finer grid, moved 34 structures' free energies by 0.3 kJ/mol on average (0.4% of a typical barrier), and by at most 3.", "separate_reactants": {"about": "The zero of every level is the cluster alone at 1 mol/L, and the etchant together with its waters at 1 mol/L, each in the continuum. Its metal has taken up no more water there, so the other levels include any that it then binds.", "cluster": {"centre": "W6", "centre's_charge": 2.09, "centre's_neighbours": [{"atoms": "W6–N5", "group": "NH(W), which leaves", "length_ang": 1.965, "bond_order": 0.86, "charge": -1.01, "hydrogen_bonds_accepted": 0}, {"atoms": "W6–O7", "group": "O", "length_ang": 1.73, "bond_order": 1.67, "charge": -0.71, "hydrogen_bonds_accepted": 0, "angle_from_the_leaving_atom": 108}, {"atoms": "W6–O8", "group": "OH", "length_ang": 1.885, "bond_order": 0.89, "charge": -0.78, "hydrogen_bonds_accepted": 0, "angle_from_the_leaving_atom": 112}, {"atoms": "W6–O9", "group": "O", "length_ang": 1.725, "bond_order": 1.7, "charge": -0.7, "hydrogen_bonds_accepted": 0, "angle_from_the_leaving_atom": 108}], "highest_filled_eV": -10.733, "lowest_empty_eV": -0.063}, "etchant_with_its_waters": {"molecules": "HF + 3 H₂O", "highest_filled_eV": -11.694}}, "mechanism": "binding first: the metal takes a new group, beside its waters or in place of one, and the bond breaks afterwards", "lowest_path_found": [{"point": "the reactants' complex", "molecules": "W₂H₉NO₉ + HF", "free_energy_at_25_C_kJ_per_mol": {"ωB97M-V": -33.4, "PBE0-D3(BJ)": -19.3, "r²SCAN-D4": -36.5, "LC-ωPBE-D3(BJ)": -39.8, "ωB97M-V in C-PCM": -49.5}, "energy_without_thermal_terms_by_ωB97M-V_kJ_per_mol": -118.0, "centre": "W6", "centre's_charge": 2.09, "centre's_neighbours": [{"atoms": "W6–N5", "group": "NH₂(W), which leaves", "length_ang": 2.212, "bond_order": 0.45, "charge": -0.95, "hydrogen_bonds_accepted": 0}, {"atoms": "W6–O7", "group": "OH", "length_ang": 1.914, "bond_order": 0.85, "charge": -0.8, "hydrogen_bonds_accepted": 0, "angle_from_the_leaving_atom": 79}, {"atoms": "W6–O8", "group": "O", "length_ang": 1.732, "bond_order": 1.7, "charge": -0.69, "hydrogen_bonds_accepted": 0, "angle_from_the_leaving_atom": 135}, {"atoms": "W6–O9", "group": "O", "length_ang": 1.742, "bond_order": 1.59, "charge": -0.73, "hydrogen_bonds_accepted": 1, "angle_from_the_leaving_atom": 115}, {"atoms": "W6–O11", "group": "OH", "length_ang": 2.033, "bond_order": 0.55, "charge": -0.8, "hydrogen_bonds_accepted": 1, "angle_from_the_leaving_atom": 75}]}, {"point": "saddle 1", "what": "Between the two ends of its descents, W6–F10 forms.", "unstable_mode_per_cm": "92i", "that_mode_mostly_changes": ["W6–F10"], "free_energy_at_25_C_kJ_per_mol": {"ωB97M-V": -25.4, "PBE0-D3(BJ)": -4.4, "r²SCAN-D4": -26.5, "LC-ωPBE-D3(BJ)": -28.7, "ωB97M-V in C-PCM": -54.7}, "energy_without_thermal_terms_by_ωB97M-V_kJ_per_mol": -100.2, "centre": "W6", "centre's_charge": 2.07, "centre's_neighbours": [{"atoms": "W6–N5", "group": "NH₂(W), which leaves", "length_ang": 2.38, "bond_order": 0.27, "charge": -0.95, "hydrogen_bonds_accepted": 0}, {"atoms": "W6–O7", "group": "OH", "length_ang": 1.962, "bond_order": 0.68, "charge": -0.82, "hydrogen_bonds_accepted": 1, "angle_from_the_leaving_atom": 76}, {"atoms": "W6–O8", "group": "OH", "length_ang": 1.921, "bond_order": 0.79, "charge": -0.83, "hydrogen_bonds_accepted": 0, "angle_from_the_leaving_atom": 78}, {"atoms": "W6–O9", "group": "O", "length_ang": 1.73, "bond_order": 1.67, "charge": -0.71, "hydrogen_bonds_accepted": 0, "angle_from_the_leaving_atom": 88}, {"atoms": "W6–F10", "group": "FH", "length_ang": 2.786, "bond_order": 0.06, "charge": -0.55, "hydrogen_bonds_accepted": 0, "angle_from_the_leaving_atom": 91}, {"atoms": "W6–O12", "group": "O", "length_ang": 1.735, "bond_order": 1.7, "charge": -0.7, "hydrogen_bonds_accepted": 0, "angle_from_the_leaving_atom": 167}]}, {"point": "intermediate 1", "what": "an intermediate with the bond whole, and a new group other than water on the metal", "molecules": "W₂H₁₀NO₉F", "free_energy_at_25_C_kJ_per_mol": {"ωB97M-V": -27.4, "PBE0-D3(BJ)": -7.7, "r²SCAN-D4": -33.8, "LC-ωPBE-D3(BJ)": -31.5, "ωB97M-V in C-PCM": -58.3}, "energy_without_thermal_terms_by_ωB97M-V_kJ_per_mol": -102.2, "centre": "W6", "centre's_charge": 2.05, "centre's_neighbours": [{"atoms": "W6–N5", "group": "NH₂(W), which leaves", "length_ang": 2.41, "bond_order": 0.26, "charge": -0.95, "hydrogen_bonds_accepted": 0}, {"atoms": "W6–O7", "group": "OH", "length_ang": 1.973, "bond_order": 0.67, "charge": -0.82, "hydrogen_bonds_accepted": 1, "angle_from_the_leaving_atom": 75}, {"atoms": "W6–O8", "group": "OH", "length_ang": 1.923, "bond_order": 0.8, "charge": -0.83, "hydrogen_bonds_accepted": 0, "angle_from_the_leaving_atom": 81}, {"atoms": "W6–O9", "group": "O", "length_ang": 1.729, "bond_order": 1.69, "charge": -0.7, "hydrogen_bonds_accepted": 0, "angle_from_the_leaving_atom": 87}, {"atoms": "W6–F10", "group": "FH", "length_ang": 2.463, "bond_order": 0.13, "charge": -0.54, "hydrogen_bonds_accepted": 0, "angle_from_the_leaving_atom": 88}, {"atoms": "W6–O12", "group": "O", "length_ang": 1.739, "bond_order": 1.66, "charge": -0.72, "hydrogen_bonds_accepted": 0, "angle_from_the_leaving_atom": 167}]}, {"point": "saddle 2", "what": "Between the two ends of its descents, W6–N5 breaks and H18 moves from F10 to O11.", "unstable_mode_per_cm": "208i", "that_mode_mostly_changes": ["O11–H18", "F10–H18"], "free_energy_at_25_C_kJ_per_mol": {"ωB97M-V": -30.9, "PBE0-D3(BJ)": -9.5, "r²SCAN-D4": -36.9, "LC-ωPBE-D3(BJ)": -35.6, "ωB97M-V in C-PCM": -63.9}, "energy_without_thermal_terms_by_ωB97M-V_kJ_per_mol": -98.4, "note": "By ωB97M-V, with the thermal terms, it lies under a neighbouring minimum, and so is no barrier from that side.", "centre": "W6", "centre's_charge": 2.05, "centre's_neighbours": [{"atoms": "W6–N5", "group": "NH₂(W), which leaves", "length_ang": 2.432, "bond_order": 0.24, "charge": -0.95, "hydrogen_bonds_accepted": 0}, {"atoms": "W6–O7", "group": "OH", "length_ang": 1.981, "bond_order": 0.65, "charge": -0.83, "hydrogen_bonds_accepted": 1, "angle_from_the_leaving_atom": 76}, {"atoms": "W6–O8", "group": "OH", "length_ang": 1.932, "bond_order": 0.78, "charge": -0.83, "hydrogen_bonds_accepted": 0, "angle_from_the_leaving_atom": 81}, {"atoms": "W6–O9", "group": "O", "length_ang": 1.733, "bond_order": 1.67, "charge": -0.71, "hydrogen_bonds_accepted": 0, "angle_from_the_leaving_atom": 86}, {"atoms": "W6–F10", "group": "F", "length_ang": 2.309, "bond_order": 0.19, "charge": -0.57, "hydrogen_bonds_accepted": 1, "angle_from_the_leaving_atom": 85}, {"atoms": "W6–O12", "group": "O", "length_ang": 1.74, "bond_order": 1.65, "charge": -0.72, "hydrogen_bonds_accepted": 0, "angle_from_the_leaving_atom": 168}], "other_changing_bonds": [{"atoms": "F10–H18", "length_ang": 1.134, "bond_order": 0.4}, {"atoms": "O11–H18", "length_ang": 1.2, "bond_order": 0.41}]}, {"point": "the products' complex", "molecules": "WH₅O₅F + WH₅NO₄", "free_energy_at_25_C_kJ_per_mol": {"ωB97M-V": -118.3, "PBE0-D3(BJ)": -100.5, "r²SCAN-D4": -124.2, "LC-ωPBE-D3(BJ)": -123.7, "ωB97M-V in C-PCM": -146.2}, "energy_without_thermal_terms_by_ωB97M-V_kJ_per_mol": -198.8, "centre": "W6", "centre's_charge": 2.12, "centre's_neighbours": [{"atoms": "W6–N5", "group": "NH₃(W), which leaves", "length_ang": 5.829, "bond_order": 0, "charge": -0.79, "hydrogen_bonds_accepted": 0}, {"atoms": "W6–O7", "group": "O", "length_ang": 1.735, "bond_order": 1.66, "charge": -0.72, "hydrogen_bonds_accepted": 0}, {"atoms": "W6–O8", "group": "OH", "length_ang": 1.892, "bond_order": 0.87, "charge": -0.82, "hydrogen_bonds_accepted": 0}, {"atoms": "W6–O9", "group": "O", "length_ang": 1.741, "bond_order": 1.61, "charge": -0.7, "hydrogen_bonds_accepted": 1}, {"atoms": "W6–F10", "group": "F", "length_ang": 1.944, "bond_order": 0.57, "charge": -0.58, "hydrogen_bonds_accepted": 0}, {"atoms": "W6–O11", "group": "OH₂", "length_ang": 2.313, "bond_order": 0.23, "charge": -0.75, "hydrogen_bonds_accepted": 0}, {"atoms": "W6–O13", "group": "OH₂", "length_ang": 2.337, "bond_order": 0.21, "charge": -0.73, "hydrogen_bonds_accepted": 0}]}], "barrier": {"at_25_C_kJ_per_mol": {"ωB97M-V": 8.0, "PBE0-D3(BJ)": 14.9, "r²SCAN-D4": 10.0, "LC-ωPBE-D3(BJ)": 11.1, "ωB97M-V in C-PCM": 0.0}, "range_over_the_methods_kJ_per_mol": 14.9, "by_ωB97M-V_it_runs": "from the reactants' complex to saddle 1", "its_parts_by_ωB97M-V_kJ_per_mol": {"energy_in_a_vacuum": 44.0, "the_continuum": -26.2, "zero_point_energy": -7.2, "thermal_enthalpy": 2.0, "minus_T_times_entropy": -4.6}, "the_same_rise_by_the_structures'_B3LYP-D4_kJ_per_mol": 16.5}, "rates": [{"celsius": 25, "barrier_by_ωB97M-V_kJ_per_mol": 8.0, "log10_of_the_rate_per_second_with_1_mol_per_L_of_etchant": {"ωB97M-V": 11.4, "PBE0-D3(BJ)": 10.2, "r²SCAN-D4": 11.0, "LC-ωPBE-D3(BJ)": 10.8, "ωB97M-V in C-PCM": 12.8}}, {"celsius": 80, "barrier_by_ωB97M-V_kJ_per_mol": 7.2, "log10_of_the_rate_per_second_with_1_mol_per_L_of_etchant": {"ωB97M-V": 11.8, "PBE0-D3(BJ)": 10.8, "r²SCAN-D4": 11.5, "LC-ωPBE-D3(BJ)": 11.3, "ωB97M-V in C-PCM": 12.9}}], "net_reaction": {"about": "That bond's reaction with the neutral reagent, between separate molecules in the continuum with no explicit water, each at 1 mol/L but for water, which is pure. The form of [NH2][W](=[O])(=[O])[OH] that is used has NH₃(W) and O(W) in place of the named form's NH₂(W) and OH(W), since none was found that is clearly lower by ωB97M-V. Against eight measured equilibria, ωB97M-V's net reactions are 28 kJ/mol (109%) too favourable for the four in which HF replaces a borate's OH, and 6 (47%) off on average for the rest. Against the NBS tables (Wagman et al., J. Phys. Chem. Ref. Data 11, Suppl. 2, 1982), ωB97M-V in SMD hydrates a lone HF 14 kJ/mol (43%) too weakly, and a water 4 kJ/mol (16%) too strongly, which by itself makes the side with HF too high.", "smiles": "F + [O]=[W](=[O])([OH])[NH][W](=[O])(=[O])[OH] >> [NH2][W](=[O])(=[O])[OH] + [O]=[W](=[O])([OH])[F]", "free_energy_at_25_C_kJ_per_mol": {"ωB97M-V": -63.7, "PBE0-D3(BJ)": -59.5, "r²SCAN-D4": -71.9, "LC-ωPBE-D3(BJ)": -65.6, "CCSD(T)": -66.0, "ωB97M-V in C-PCM": -56.6}, "energy_without_thermal_terms_by_ωB97M-V_kJ_per_mol": -64.3}, "other_saddles_or_held_points": {"about": "These are the structures' own B3LYP-D4 energies, with no thermal terms, above the reactants' complex. None is on the paths above.", "list": [{"between": ["the products' complex", "an intermediate with the bond whole, and a new group other than water on the metal"], "is_a_saddle": true, "energy_kJ_per_mol": -6.9, "changing_bonds_ang": ["N–W 3.14"]}, {"between": ["the reactants' complex", "an intermediate with the bond whole, and a new group other than water on the metal"], "is_a_saddle": true, "energy_kJ_per_mol": 25.2, "changing_bonds_ang": ["W–F 3.04", "F–H 1.01", "O–H 1.41"]}, {"between": ["an intermediate with the bond whole, and a new group other than water on the metal", "an intermediate with the bond whole, and a new group other than water on the metal"], "is_a_saddle": true, "energy_kJ_per_mol": 45.8, "changing_bonds_ang": ["N–H 1.36", "O–H 1.17", "O–H 1.02", "O–H 1.56"]}, {"between": ["the reactants' complex", "an intermediate with the bond whole, and a new group other than water on the metal"], "is_a_saddle": true, "energy_kJ_per_mol": 46.8, "changing_bonds_ang": ["W–F 2.83", "F–H 1.01", "O–H 1.42"]}]}, "starts_in_the_search": 10561, "series": ["MO₂(OH)–NHMO₂OH, in which what changes is the element M", "WO₂(OH)–NHWO₂OH with each etchant"], "structures_ang": {"the separate cluster": ["O 1.040 -1.077 -1.860", "W 0.674 -1.656 -0.275", "O 2.083 -2.374 0.423", "O -0.694 -2.953 -0.305", "N 0.185 -0.097 0.815", "W -0.658 1.573 0.216", "O -1.735 1.180 -1.079", "O 0.614 2.803 -0.432", "O -1.555 2.213 1.544", "H -1.362 -2.948 -1.013", "H 0.420 -0.152 1.815", "H 0.988 3.489 0.150"], "the reactants' complex": ["O 0.374 1.210 -2.330", "W 0.414 -0.440 -1.782", "O -0.565 -1.298 -2.912", "O 1.807 0.317 -0.079", "N -1.224 -0.016 -0.400", "W -1.166 1.703 0.992", "O -1.419 2.611 -0.673", "O -2.353 2.574 1.903", "O 0.437 2.223 1.436", "F 0.339 -1.700 2.226", "O -1.263 0.067 2.196", "O 2.118 -1.124 -2.341", "O 0.466 -2.200 -0.361", "H -0.836 2.361 -1.422", "H -2.000 0.177 -1.045", "H 0.480 -2.068 0.624", "H -1.517 0.289 3.107", "H -0.361 -0.919 2.233", "H 1.525 1.074 0.483", "H 2.922 -0.782 -1.917", "H -1.500 -0.866 0.098", "H 2.151 -0.356 0.532", "H 1.170 -2.837 -0.568"], "saddle 1": ["O 0.201 2.718 1.810", "W 0.725 1.243 0.715", "O 2.377 1.609 0.365", "O -1.544 0.960 0.634", "N 0.367 0.079 -0.987", "W -0.067 -2.261 -1.016", "O -1.718 -1.483 -0.295", "O 1.814 -2.214 -0.630", "O -0.183 -2.156 -2.739", "F 0.170 -2.381 1.757", "O 0.856 -0.055 1.894", "O -0.435 -3.916 -0.649", "O 0.074 2.822 -0.879", "H -0.633 3.200 1.690", "H -0.411 0.462 -1.533", "H -2.329 -2.109 0.125", "H 1.189 0.157 -1.595", "H 0.456 -1.438 1.893", "H 2.173 -2.899 -0.043", "H 0.192 3.742 -0.588", "H -1.998 1.124 1.476", "H -1.769 0.025 0.352", "H 0.491 2.770 -1.756"], "intermediate 1": ["O 0.193 2.724 1.815", "W 0.726 1.245 0.736", "O 2.379 1.615 0.407", "O -1.537 0.949 0.645", "N 0.389 0.053 -0.942", "W -0.089 -2.309 -0.969", "O -1.747 -1.468 -0.309", "O 1.822 -2.378 -0.755", "O -0.199 -2.180 -2.690", "F 0.260 -2.305 1.469", "O 0.850 -0.057 1.929", "O -0.571 -3.945 -0.629", "O 0.085 2.793 -0.869", "H -0.662 3.176 1.723", "H -0.383 0.420 -1.505", "H -2.378 -2.076 0.107", "H 1.218 0.105 -1.542", "H 0.519 -1.343 1.759", "H 2.185 -2.587 0.121", "H 0.194 3.717 -0.588", "H -1.997 1.101 1.486", "H -1.763 0.017 0.345", "H 0.505 2.732 -1.744"], "saddle 2": ["O -0.166 2.670 1.828", "W 0.602 1.255 0.798", "O 2.243 1.725 0.634", "O -1.629 0.888 0.549", "N 0.432 0.042 -0.894", "W -0.062 -2.337 -0.984", "O -1.779 -1.500 -0.459", "O 1.853 -2.428 -0.750", "O -0.081 -2.153 -2.706", "F 0.172 -2.269 1.312", "O 0.691 -0.096 1.967", "O -0.564 -3.983 -0.726", "O 0.047 2.752 -0.853", "H 0.406 3.430 2.033", "H -0.280 0.399 -1.538", "H -2.411 -2.106 -0.040", "H 1.316 0.082 -1.410", "H 0.417 -1.236 1.711", "H 2.192 -2.581 0.147", "H -0.031 3.673 -0.551", "H -2.162 1.045 1.345", "H -1.825 -0.045 0.224", "H 0.620 2.774 -1.639"], "the products' complex": ["O 0.806 -1.807 1.960", "W -0.478 -2.236 0.633", "O -0.952 -3.825 1.141", "O 0.860 -1.790 -0.734", "N -1.607 -2.706 -1.279", "W 1.303 1.976 0.615", "O 2.850 2.737 0.422", "O 1.242 0.875 -0.921", "O 1.572 0.792 1.862", "F 0.487 3.393 1.667", "O -0.965 1.522 0.631", "O -1.738 -1.065 0.952", "O 0.409 3.436 -0.977", "H 0.875 -2.187 -1.618", "H -1.192 -3.477 -1.813", "H 1.130 -0.869 2.002", "H 0.603 4.379 -0.849", "H 1.072 -0.103 -0.854", "H -1.458 2.026 1.298", "H -1.252 0.578 0.727", "H -2.570 -2.983 -1.066", "H -1.661 -1.899 -1.909", "H 0.664 3.234 -1.892"]}, "run_times": ["search by a learned potential (OrbMol-v2) plus a model of solvation, 9 runs (8 to 23 atoms): 17 to 1,627 s each on 16 vCPUs (AMD EPYC).", "convergence of saddles, with the descents to their ends, by B3LYP-D4 in C-PCM water, in PySCF, 16 runs (23 atoms): 280 to 1,925 s each on 8 vCPUs (AMD EPYC, Intel Xeon).", "relaxation of the lowest candidates by B3LYP-D4 in C-PCM water, in PySCF, 10 runs (12 to 23 atoms): 110 to 2,214 s each on 8 vCPUs (AMD EPYC, Intel Xeon).", "vibrations by B3LYP-D4 in C-PCM water, in PySCF, 13 runs (12 to 23 atoms): 219 to 1,600 s each on 16 vCPUs (AMD EPYC, Intel Xeon).", "def2-TZVPD single points in PySCF, in four functionals in SMD water, and in ωB97M-V also in C-PCM and a vacuum, 18 runs (23 atoms): 679 to 1,440 s each on 8 vCPUs (AMD EPYC, Intel Xeon).", "relaxed scan of a bond by B3LYP-D4 in C-PCM water, in PySCF (23 atoms): 1,277 s on 8 vCPUs (AMD EPYC).", "relaxation of the lowest candidates by B3LYP-D4 in C-PCM water, in PySCF, 9 runs (2 to 11 atoms): 12 to 117 s each on 4 vCPUs (AMD EPYC, Intel Xeon).", "vibrations by B3LYP-D4 in C-PCM water, in PySCF, 6 runs (2 to 11 atoms): 7 to 127 s each on 4 vCPUs (AMD EPYC, Intel Xeon).", "def2-TZVPD single points in PySCF, in four functionals in SMD water, and in ωB97M-V also in C-PCM and a vacuum, 7 runs (2 to 12 atoms): 11 to 592 s each on 4 vCPUs (AMD EPYC, Intel Xeon).", "search by a learned potential (OrbMol-v2) plus a model of solvation, 3 runs (2 to 8 atoms): 11 to 137 s each on 4 vCPUs (AMD EPYC)."]}